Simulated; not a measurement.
{"formula": "KNa2ZnF6", "space_group": "P2_1/c", "property": "relaxed structure and formation energy", "method": {"name": "r²SCAN", "program": "dft", "known_error": "On oxides and halides in our tests, it missed measured formation enthalpies by 0.07 eV per atom and volumes by 1% on average. Its competing phases and elements may have used any of our builds. Put on one zero, their energies agreed within 0.13 meV per atom in nine of ten, but about one magnetic run in fifty ended in another state."}, "notes": ["A learned potential took the relaxation's first steps, and DFT finished it. No distortion of lower symmetry was looked for, except any that an order of spins or orbitals brings, so the crystal may be unstable against one.", "The hull is built from a list of measured and predicted phases of these elements, in the same method. Most of those were relaxed by a learned potential and then loosely by DFT, which in a few left the potential's cell as it was.", "A label such as F1 counts that element's sites, in the structure's order.", "The formation energy is relative to bcc K, bcc Na, hcp Zn and F₂ molecules.", "Our list of phases has no other structure of this formula, so none was compared.", "Without a U, r²SCAN can turn an insulating oxide or halide with moments into a metal.", "r²SCAN can give a metal moments that are too large, or that the real one lacks, and can choose the wrong order."], "caution": "Some of these results are doubtful; see the notes after them.", "values": {"formation_energy_eV_per_atom": -2.572, "energy_above_hull_meV_per_atom": 44, "cohesive_energy_eV_per_atom": 3.55, "band_gap_eV": 0.0, "states_at_fermi_level_per_eV_per_atom": 0.47, "unenhanced_sommerfeld_coefficient_mJ_per_K2_per_mol_of_atoms": 1.12, "density_g_per_cm3": 3.17, "volume_Å3_per_atom": 13.87, "magnetic_order": "ferromagnetic", "kind_of_order_is_decided_in_this_method": false, "net_moment_μB_per_formula_unit": 1.0, "dimensions_of_bonding": 3, "is_polar": false, "nearest_neighbours_Å": {"Zn–F": 1.84, "Na–F": 2.25, "K–F": 2.46}, "neighbours": {"K": "6 F (2 at 2.46, 2 at 2.71 and 2 at 2.79 Å) [4 more F at 3.39 to 3.41 Å]", "Na": "6 F at 2.25 to 2.36 Å", "Zn": "6 F (2 at 1.84, 2 at 1.93 and 2 at 2.05 Å) [ZnF₆ octahedron, uneven bonds, angles 86 to 94°]", "F1": "1 Zn at 1.84 Å, 2 Na at 2.30 and 2.36 Å and 1 K at 2.46 Å", "F2": "1 Zn at 2.05 Å, 2 Na at 2.25 and 2.36 Å and 1 K at 2.71 Å", "F3": "1 Zn at 1.93 Å, 2 Na at 2.30 and 2.35 Å and 1 K at 2.79 Å"}, "shortest_distances_of_other_pairs_Å": {"Na–Zn": 3.3, "K–Na": 3.38, "Na–Na": 3.61}, "lowest_mixture_of_other_formulas": [{"formula": "K4NaZn3F12", "space_group": "Im-3m", "share_of_atoms": 0.5, "formation_energy_eV_per_atom": -2.757, "structure_is_from": "Alexandria"}, {"formula": "Na3ZnF6", "space_group": "P2_1/c", "share_of_atoms": 0.25, "formation_energy_eV_per_atom": -2.579, "structure_is_from": "Alexandria"}, {"formula": "NaF", "space_group": "Fm-3m", "share_of_atoms": 0.2, "formation_energy_eV_per_atom": -2.951, "structure_is_from": "the Materials Project"}, {"formula": "F2", "space_group": "C2/c", "share_of_atoms": 0.05, "formation_energy_eV_per_atom": -0.048, "structure_is_from": "the Materials Project"}], "energy_above_that_mixture_meV_per_atom": 44}, "structure": {"cell": {"a": 5.543, "b": 6.114, "c": 9.725, "beta": 122.67}, "sites": [["K", "2a", 0, 0, 0], ["Na", "4e", 0.2051, 0.0309, 0.7194], ["Zn", "2d", 0.5, 0, 0.5], ["F", "4e", 0.1963, 0.1471, 0.4848], ["F", "4e", 0.2094, 0.74, 0.8626], ["F", "4e", 0.4432, 0.1413, 0.3068]], "relaxed_in": "r²SCAN", "before_relaxation": {"source": "a calculated one from the Alexandria database", "space_group": "P2_1/c", "cell": {"a": 5.737, "b": 6.194, "c": 10.074, "beta": 123.76}, "sites": [["K", "2a", 0, 0, 0], ["Na", "4e", 0.2129, 0.0283, 0.7159], ["Zn", "2d", 0.5, 0, 0.5], ["F", "4e", 0.1849, 0.1488, 0.4803], ["F", "4e", 0.225, 0.7413, 0.8708], ["F", "4e", 0.4337, 0.1393, 0.3026]]}}, "notes_on_the_results": {"notes": ["The states at the Fermi level are averaged over about 0.1 eV. Its bands overlap so little that this average may be what gives it most of them, so they and the Sommerfeld coefficient are only rough.", "Through its 6 F, Na shares edges with 1 Na and 2 Zn, and corners with 4 Na (Na–F–Na 122 to 134°) and 2 Zn. Through its 6 F, Zn shares edges with 4 Na, and corners with 4 Na. That count leaves out K.", "The magnetic order is undecided, since the lowest states are too close to rank with confidence.", "Any gap is under 0.05 eV, as the valence and conduction bands touch or nearly do. They are at most 0.04 eV apart."]}, "run_times": {"relaxation_and_ground_state": ["The learned potential PET-MAD, first guess at the structure, which DFT may not use (20 atoms): 16 s on 4 vCPUs (Intel Xeon).", "r²SCAN single point, 2 runs (20 atoms): 28 s (96 k-points, light settings) and 32 s (36 k-points, spin-polarised) on 4 vCPUs (Intel Xeon).", "r²SCAN single point, 14 runs (spin-polarised): from 7 s (20 atoms, 96 k-points, light settings) to 3.3 min (40 atoms, 160 k-points) on 16 vCPUs, summing to 10 min.", "r²SCAN relaxation (20 atoms, 140 k-points, spin-polarised, 9 steps): 1.7 min on 16 vCPUs (Intel Xeon).", "r²SCAN single point with band energies, 2 runs (20 atoms, 320 k-points, spin-polarised): 60 s (bands at 15 k-points) and 82 s (bands at 252 k-points) on 16 vCPUs (Intel Xeon).", "Together these used 3.8 vCPU-hours."]}}